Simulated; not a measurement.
{"formula": "Ni3PtSi4", "space_group": "P2_1/m", "property": "relaxed structure and formation energy", "method": {"name": "r²SCAN", "program": "dft", "known_error": "On alloys and other crystals with few anions or none in our tests, it missed measured formation enthalpies by 0.05 eV per atom and volumes by 1.5% on average. Its competing phases and elements may have used one too. Put on one zero, their energies agreed within 0.13 meV per atom in nine of ten, but about one magnetic run in fifty ended in another state."}, "notes": ["A learned potential took the relaxation's first steps, and DFT finished it. No distortion of lower symmetry was looked for, except any that an order of spins or orbitals brings, so the crystal may be unstable against one.", "The values with spin–orbit coupling rest on a further run, with no atom moved. All the others leave it out.", "The hull is built from a list of measured and predicted phases of these elements, in the same method. Most of those were relaxed by a learned potential and then loosely by DFT, which in a few left the potential's cell as it was.", "In our tests the cohesive energies of 22 transition metals missed by 0.4 eV per atom on average, and a compound carries its elements' errors in proportion.", "The states at the Fermi level are averaged over about 0.1 eV.", "A label such as Ni1 counts that element's sites, in the structure's order.", "The formation energy is relative to ferromagnetic fcc Ni, fcc Pt and diamond Si."], "caution": "Some of these results are doubtful; see the notes after them.", "structure": {"cell": {"a": 5.217, "b": 3.423, "c": 11.401, "beta": 90.28}, "sites": [["Ni", "2e", 0.0028, 0.25, 0.3506], ["Ni", "2e", 0.5063, 0.25, 0.9011], ["Ni", "2e", 0.5065, 0.25, 0.4096], ["Pt", "2e", 0.0048, 0.25, 0.8423], ["Si", "2e", 0.1781, 0.25, 0.5401], ["Si", "2e", 0.2009, 0.25, 0.0415], ["Si", "2e", 0.6632, 0.25, 0.219], ["Si", "2e", 0.676, 0.25, 0.6957]], "relaxed_in": "r²SCAN", "before_relaxation": {"source": "an ordered model of a disordered alloy, made by putting other elements into a structure from the Materials Project or the Crystallography Open Database and relaxing it with the learned potential PET-OMat", "space_group": "P2_1/m", "cell": {"a": 5.269, "b": 3.415, "c": 11.53, "beta": 90.36}, "sites": [["Ni", "2e", 0.0043, 0.25, 0.351], ["Ni", "2e", 0.5073, 0.25, 0.8996], ["Ni", "2e", 0.5079, 0.25, 0.4106], ["Pt", "2e", 0.0053, 0.25, 0.842], ["Si", "2e", 0.1772, 0.25, 0.5399], ["Si", "2e", 0.2014, 0.25, 0.0396], ["Si", "2e", 0.663, 0.25, 0.2211], ["Si", "2e", 0.6751, 0.25, 0.6962]]}}, "values": {"formation_energy_eV_per_atom": -0.527, "energy_above_hull_meV_per_atom": 6, "cohesive_energy_eV_per_atom": 5.32, "band_gap_eV": 0.0, "states_at_fermi_level_per_eV_per_atom": 0.27, "unenhanced_sommerfeld_coefficient_mJ_per_K2_per_mol_of_atoms": 0.64, "density_g_per_cm3": 7.89, "volume_Å3_per_atom": 12.72, "magnetic_order": "none", "formation_energy_with_spin_orbit_eV_per_atom": -0.522, "band_gap_with_spin_orbit_eV": 0.0, "states_at_fermi_level_with_spin_orbit_per_eV_per_atom": 0.27, "dimensions_of_bonding": 3, "is_polar": false, "nearest_neighbours_Å": {"Ni–Si": 2.26, "Pt–Si": 2.39}, "neighbours": {"Ni1 and Ni2": "6 Si at 2.26 to 2.51 Å, 2 Ni at 2.68 to 2.83 Å and 2 Pt at 2.69 to 2.79 Å", "Ni3": "6 Si at 2.27 to 2.44 Å and 4 Ni (3 at 2.68 and 1 at 2.71 Å)", "Pt": "6 Si at 2.39 to 2.54 Å and 4 Ni (1 at 2.69, 1 at 2.70 and 2 at 2.79 Å)", "Si1": "6 Ni at 2.27 to 2.44 Å and 2 Si at 2.68 Å", "Si2": "3 Ni (1 at 2.26 and 2 at 2.38 Å) and 3 Pt (2 at 2.42 and 1 at 2.49 Å)", "Si3": "4 Ni (1 at 2.32, 1 at 2.33 and 2 at 2.36 Å), 2 Pt at 2.54 Å and 2 Si at 2.65 Å", "Si4": "5 Ni (2 at 2.29, 2 at 2.45 and 1 at 2.51 Å), 1 Pt at 2.39 Å and 2 Si at 2.65 Å"}, "shortest_distances_of_other_pairs_Å": {"Pt–Pt": 3.42}, "lowest_mixture_of_other_formulas": [{"formula": "NiSi", "space_group": "Pnma", "share_of_atoms": 0.5, "formation_energy_eV_per_atom": -0.475, "structure_is_from": "the Materials Project"}, {"formula": "NiPtSi2", "space_group": "P2_1/m", "share_of_atoms": 0.5, "formation_energy_eV_per_atom": -0.589, "structure_is_by_analogy": true}], "energy_above_that_mixture_meV_per_atom": 6}, "notes_on_the_results": {"notes": ["Another structure of this formula, one built by analogy with a form of Ni₃PtGe₄, in space group Pm, lies 2 meV per atom above the crystal, which counts as a tie, and has nearly the same volume.", "No lower state came from starting with parallel spins.", "Its electrons could fill whole bands, but these overlap the next by at least 1.92 eV."]}, "run_times": {"relaxation_and_ground_state": ["The learned potential PET-OMat, first guess at the structure, which DFT may not use (16 atoms): 9 s on 4 vCPUs (Intel Xeon).", "r²SCAN single point, 2 runs (16 atoms): 12 s (160 k-points, light settings) and 14 s (48 k-points, spin-polarised) on 4 vCPUs (AMD EPYC).", "r²SCAN single point, 3 runs (16 atoms): from 11 s (160 k-points, spin-polarised, light settings) to 12 s (420 k-points) on 16 vCPUs (AMD EPYC), summing to 34 s.", "r²SCAN relaxation, 2 runs (16 atoms): 17 s (192 k-points, 6 steps) and 25 s (420 k-points, 4 steps) on 16 vCPUs (AMD EPYC).", "r²SCAN single point with band energies (16 atoms, 216 k-points, bands at 300 k-points): 17 s on 16 vCPUs (AMD EPYC).", "r²SCAN single point with density of states (16 atoms, 120 k-points, 960-point k-mesh for the density of states): 16 s on 16 vCPUs (AMD EPYC).", "r²SCAN+SOC single point with density of states (16 atoms, 120 k-points, 960-point k-mesh for the density of states): 81 s on 16 vCPUs (AMD EPYC).", "Together these used 53 vCPU-minutes."]}}